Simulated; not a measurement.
{"formula": "La2Ir3AgGe4", "space_group": "P-4m2", "property": "band gap", "method": {"name": "HSE06, without phonons or spin–orbit coupling", "program": "dft", "known_error": "In our tests HSE06 closed several narrow gaps, of up to 0.3 eV, and an optical one of 0.75 eV. A zero can also be false where the real crystal has a lower symmetry."}, "structure": {"cell": {"a": 4.372, "c": 10.099}, "sites": [["La", "2g", 0, 0.5, 0.2603], ["Ir", "1a", 0, 0, 0], ["Ir", "2g", 0, 0.5, 0.6214], ["Ag", "1b", 0.5, 0.5, 0], ["Ge", "1c", 0.5, 0.5, 0.5], ["Ge", "1d", 0, 0, 0.5], ["Ge", "2g", 0, 0.5, 0.863]], "relaxed_in": "r²SCAN", "starting_structure": "a calculated one from the Alexandria database"}, "values": {"band_gap_eV": 0.0, "band_gap_with_spin_orbit_eV": null}, "ground_state": {"method": "r²SCAN", "program": "dft", "energy_above_hull_meV_per_atom": 61, "band_gap_eV": 0.0, "band_gap_with_spin_orbit_eV": 0.0, "magnetic_order": "none"}, "notes_on_the_results": {"notes": ["HSE06 with spin–orbit coupling wasn't run, since so plain a metal would have no gap with it either."]}, "run_times": {"this_property": ["HSE06 single point with band energies (10 atoms, 72 k-points, bands at 4 k-points): 32 s on 16 vCPUs (AMD EPYC)."]}}